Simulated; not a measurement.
{"film": "amorphous In–Zn oxide (In:Zn = 2:1)", "defect": "one added Cl", "series": "Added Cl atoms in amorphous In–Zn oxide (In:Zn = 2:1), from site to site", "method": "Plane-wave PAW DFT in our DFT code, at the one k-point (¼, ¼, ¼) and at the film's own fixed lattice. r²SCAN found the structures, with the middle of a smooth cutoff at 330 eV in the searches and then at 540 eV. HSE06, DD-PBE0 and HISS are single points at those structures, at 510 eV. DD-PBE0 has 1/ε∞ = 0.246 of exact exchange, by the film's calculated ε∞, and HISS is a double range-separated hybrid. An even number of electrons was relaxed without spin, and then tested for a lower magnetic state in r²SCAN, but not in the hybrids. \"HSE06, relaxed\" is no single point, but has each structure converged again in HSE06. At each charge DFT relaxed starting structures about the site. Where a first round of those gave a form of the wanted sort, with an even number of electrons, a learned potential proposed more. The lowest form of that sort was taken, which needn't be the lowest in the cell. Where hops were searched, it then settled, step by step, into any lower minimum that it reaches with its charge kept, either over less than 0.2 eV or, if that minimum is no hop away, by a way no higher than its lowest hop. The film wasn't annealed about it. Only the ion Cl⁻ was searched, between the film's atoms or in the place of an O that it pushes out. The first starts lay within about 3.5 Å of the chosen O, and were followed wherever they relaxed to. A formation energy has the Fermi level at the same method's conduction edge, counts Cl from ½Cl₂ at rest, and has Kumagai and Oba's correction for a charge's images. The edges are from a 2×2×2 mesh through Γ. Electrons that spread over more than a quarter of the atoms are the band's, and give no value. Atoms' charges and spins, lengths and harmonic wavenumbers are r²SCAN's, the last with all but the defect's own atoms held. A free energy adds the ideal gases, those atoms' modes and an O₂'s spin states, less the chosen O's three modes for each O of the film that those atoms include or replace, and no other change in the film's vibrations or edges. To see whether the glass itself had relaxed, each of r²SCAN's forms was undone and relaxed, which can miss a gain. A form one hop away wasn't, and may include one. It's the end of a hop that was recorded, and others may end lower. In, Ga and Zn count as bonded to O, F or N within 2.65, 2.35 and 2.5 Å, and to Cl within 0.35 more. Two anions are bonded within 2.1 Å, or 2.3 with Cl. A metal's count of O leaves out an added O₂. Its bond to O is broken or made if it passes that length by 0.15 Å on both sides. Coordinates are in Å from the middle of the defect's anions, or from the O that has most of a lone hole, as are a form's distances to the chosen site and to other forms. The film's change leaves out any atom that is added or taken out, with its bonds.", "film's_making": "The film is modelled by 8 cubic, periodic and stoichiometric cells of 168 atoms, with no surface and no hydrogen of their own. A learned potential cooled each from a melt, at 30 K/ps from 1,900 to 700 K, at no pressure. Most compositions were cooled more slowly, but those like this one then tend to crystallise. r²SCAN relaxed the cells to zero pressure, though a cube keeps a shear stress of about 1 GPa, and aged them: it put a vacancy (neutral, and +2) or a proton at each O, or a hydride beside each metal atom, relaxed, undid that and relaxed again, and kept any form that was over 0.04 eV lower with no O–O or metal–metal bond. A wider search can still find lower ones. A sputtered or ALD film isn't made so, and its structure may differ.", "known_errors": "At 30 sites of ten such defects in three compositions, r²SCAN's search was repeated with up to twice the starts and other random shakes. Of their 55 forms, 51 kept their energy within 0.05 eV. The other four differed by 0.3 to 0.5 eV (20 to 35% of r²SCAN's mean gap), two each way, so a search can miss a lower form. In cells four times as large, relaxed again in r²SCAN at the lower cutoff and with no new search, 55 formation energies moved by 0.13 eV, and 39 levels by 0.12 (root mean squares; both about 9% of that gap). Those of charged added O, of two holes and of two trapped electrons moved by up to 0.5. At the same structures, 16 r²SCAN levels differed in VASP by 0.04 eV, and 47 formation energies by 0.08 (root mean squares; 3 and 6% of that gap).", "lab_check": "No energy or level of this defect in an amorphous film was compared with a measurement, so those and their trends with composition are unchecked. In crystals, the enthalpies of making ZnCl₂, GaCl₃ and InCl₃ from their metals' oxides and Cl₂, with O₂ given off, were compared with measured ones, at 298 K and with r²SCAN's harmonic modes. HSE06's were 0.06 eV off for each Cl (a root mean square; 25% of these small enthalpies), within our bar of 0.2 eV, r²SCAN's 28%, DD-PBE0's 24% and HISS's 9%. HSE06's changes between metals were off by 12% of the measured changes, within our bar of 50%. None has dispersion, which would lower these open crystals, so errors may cancel there. HSE06's gap of amorphous InGaZnO₄ is 21% under measured ones, and DD-PBE0's and HISS's are 8 to 9% over.", "cell": {"atoms": "In48 Zn24 O96", "side_Å": 13.05, "film's_density_g/cm³": 6.48}, "site": "cell 1, site 108, an O that was chosen at random, apart from its cell's others", "cell's_gap_eV": {"r²SCAN": 0.94, "HSE06": 1.98, "DD-PBE0": 2.62, "HISS": 2.84, "HSE06, relaxed": 2.05}, "calculated_static_permittivity_in_the_correction": 14.2, "charges": [{"charge": "−1", "starting_structures": "54", "it_is": "a chloride ion", "its_anions": [{"atom": "Cl", "its_metals_(and_how_many_O_each_has)": "Zn at 2.32 Å (4 O), Zn at 2.35 Å (3 O), In at 2.60 Å (5 O)", "Bader_charge_e": -0.67}], "from_the_chosen_site_Å": 3.31, "film's_change": {"furthest_move": "O by 3.11 Å", "move_over_0.5_Å": "6 O and 3 Zn", "bonds_broken": "4 In–O and 6 Zn–O", "bonds_made": "7 In–O and 5 Zn–O"}, "atoms_within_3.5_Å_xyz": "Cl 0.00 0.00 0.00; Zn -0.07 2.26 -0.53; Zn 0.37 -1.11 -2.03; In -0.34 -1.54 2.06; O -1.24 -2.07 -1.82; O 2.94 -0.25 0.97; O -1.37 0.16 2.89; O 1.36 2.83 0.69; O -2.43 -1.79 1.26; O 1.21 -2.75 1.38; In -2.98 -1.24 -0.81; In 2.29 1.45 1.98; O -1.45 2.97 0.82; O -1.34 2.45 -1.99; O 2.05 -2.02 -1.97; O 0.22 0.20 -3.49", "its_own_atoms'_wavenumbers_cm⁻¹": [270, 236, 111], "formation_energy_eV": {"r²SCAN": -0.53, "HSE06": -0.24, "DD-PBE0": -0.54, "HISS": -0.75, "HSE06, relaxed": -0.33}, "of_which_the_images'_correction_in_r²SCAN_eV": 0.05, "to_add_for_a_free_energy_eV": {"against": "1 bar of Cl₂"}}], "notes": ["At charge −1, this is the form into which it settled while its hops were searched, 0.26 eV under the first search's lowest in r²SCAN.", "At charge −1, the film doesn't go back once the defect is undone, but in r²SCAN stays 0.10 eV over where it began."], "note_on_the_runs": "A run of rough relaxations has up to four, with the time of all and the steps of the longest.", "run_times": ["rough r²SCAN relaxations of a search, in our DFT code, 20 runs (168 to 169 atoms): 58 to 1,051 s each on 4 vCPUs (AMD EPYC, Intel Xeon).", "relaxations with a learned potential, and not DFT (169 atoms): 5 s on one shared H100.", "r²SCAN relaxation and single point, in our DFT code, 5 runs (168 to 169 atoms): 173 to 489 s each on 8 vCPUs (AMD EPYC, Intel Xeon).", "single points in HSE06, DD-PBE0, HISS, with the search for lower states, in our DFT code, 2 runs (169 atoms): 39 to 40 s each on one H100.", "HSE06 relaxation and single point, in our DFT code, 2 runs (169 atoms): 22 to 46 s each on one H100.", "r²SCAN force constants by finite differences, in our DFT code, 3 runs (168 to 169 atoms): 168 to 441 s each on 8 vCPUs (AMD EPYC, Intel Xeon).", "the molecule Cl₂ in each method, with its modes, in our DFT code (2 atoms): 154 s on 8 vCPUs (AMD EPYC 9755).", "single points in HSE06, DD-PBE0, HISS, with the search for lower states, in our DFT code (168 atoms): 57 s on one H200.", "HSE06 relaxation and single point, in our DFT code (168 atoms): 25 s on one H200.", "single points in r²SCAN, HSE06, DD-PBE0, HISS, with the search for lower states, in our DFT code (168 atoms): 126 s on one H200.", "single points in HSE06, with the search for lower states, in our DFT code (168 atoms): 40 s on one H200."]}